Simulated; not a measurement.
{"formula": "Cu3Ga2", "space_group": "C2/m", "property": "plasma frequency and Fermi velocity", "method": {"name": "r²SCAN", "program": "The DFT code and BoltzTraP2 26.3.1", "known_error": "In our tests on 28 metals, its plasma frequencies missed the measured ones by 13% in the median and were mostly too high, most of all in the magnets Fe and FeSn, at 1.7 and 2.6 times the measured."}, "notes": ["BoltzTraP2 interpolated the bands from 6298 irreducible k-points. The sums over the Fermi surface are at 300 K, without spin–orbit coupling. The plasma frequency is Drude's, unscreened. All electrons are taken to have one mean free path λ, which isn't calculated. Correlations that make electrons heavier are left out."], "values": {"plasma_frequency_eV": 8.28, "rms_fermi_velocity_1e5_m_per_s": 11.5, "resistivity_times_mean_free_path_1e-16_ohm_m2": 8.59, "lowest_plasma_frequency_eV": 7.84, "highest_plasma_frequency_eV": 8.68, "resistivity_times_mean_free_path_along_best_axis_1e-16_ohm_m2": 7.68, "resistivity_times_mean_free_path_along_worst_axis_1e-16_ohm_m2": 9.94}, "structure": {"cell": {"a": 8.191, "b": 3.655, "c": 5.913, "beta": 133.68}, "sites": [["Cu", "2a", 0, 0, 0], ["Cu", "4i", 0.4027, 0, 0.6047], ["Ga", "4i", 0.203, 0, 0.7922]], "relaxed_in": "r²SCAN", "starting_structure": "a calculated one from the Alexandria database"}, "ground_state": {"method": "r²SCAN", "program": "dft", "energy_above_hull_meV_per_atom": 70, "magnetic_order": "none"}, "notes_on_the_results": {"notes": ["The plasma frequency is 8.68 eV at 6° from the normal to the bc plane, 8.31 along b and 7.84 at 6° from c, with a root mean square of 8.28. On their own k-mesh, these sums have 0.25 states per eV and atom at the Fermi level.", "The resistivity times λ is 7.68 × 10⁻¹⁶ Ω m² at 13° from the normal to the bc plane, 8.43 along b and 9.94 at 13° from c, with a harmonic mean of 8.59."]}, "run_times": {"this_property": ["r²SCAN single point with band energies, 4 runs (5 atoms, 768 k-points): from 17 s (bands at 328 k-points) to 23 s (bands at 320 k-points) on 4 vCPUs (AMD EPYC), summing to 78 s.", "r²SCAN single point with band energies, 7 runs (5 atoms, 768 k-points): from 7 s (bands at 1,574 k-points) to 14 s (bands at 1,575 k-points) on 16 vCPUs (AMD EPYC), summing to 75 s.", "BoltzTraP2, band interpolation and Boltzmann transport, 3 runs (5 atoms, 3 bands): from 10 s (328 irreducible k-points) to 31 s (2,295 irreducible k-points) on 4 vCPUs (AMD EPYC), summing to 51 s.", "BoltzTraP2, band interpolation and Boltzmann transport (5 atoms, 3 bands, 6,298 irreducible k-points): 87 s on 32 vCPUs (Intel Xeon).", "Together these used 75 vCPU-minutes."]}}